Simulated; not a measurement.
{"material": "amorphous SiO₂/largely crystalline HfO₂ with an oxide layer of 75% Sc and 25% In", "family": "dipole layers between amorphous silica and largely crystalline hafnia", "design": {"dopant": "Sc", "codopant": "In", "share": 25}, "added_cations_1e14_per_cm2": {"In": 1.81, "Sc": 5.44}, "method": "Learned potentials made this structure. NEP89 quenched the two films, and PET-MAD relaxed them, and then, with every mass set to 25 u, melted the middle of the stack at 5000 K, held it at 3200 K for 4.5 ps, cooled it to 1400 K in 9 ps and then to 100 K, and relaxed it. r²SCAN at 500 eV (PAW, Γ point, dipole correction) then relaxed it for up to 12 steps, towards 0.12 eV/Å. Atoms tagged 0 stayed where the potentials put them, and those tagged 2 moved as one body. The undoped stacks' and crystalline oxides' values were calculated beforehand in the DFT code, with the same PAW files. A threshold shift is the vacuum step of a blank, which is the same stack with a layer of HfO₂, less this stack's.", "check_against_measurements": "This method missed its check: for six elements, differences between mean shifts were 0.32 V off, where 0.25 was allowed and predicting no change gives 0.44. That supports a large change's direction, and not its size. The other quantities are unchecked. No measured shift was compared for In. Measured with Sc alone, in other stacks: −0.05 V for a whole film of its oxide, with fixed charge taken out (Adachi et al., ECS Transactions 11(4), 157, 2007).", "limits": "There is no silicon channel, gate metal or fixed charge, and the layer was put at the interface by hand. The potentials have no explicit long-range electrostatics. PET-MAD's energies favour large dipoles more than r²SCAN's do, so it probably exaggerates differences between layers. The slab's free faces can set its gap. The melt's height is fixed by an assumed volume for each oxide, which the added thickness mostly repeats.", "note": "This is one small glass. Its step scatters from glass to glass by 0.6 to 1.2 V, depending on the layer, so only the mean of many is a prediction. A state's shares are as the DFT code divides it among the atoms, and another division would give other shares.", "zero_of_the_shifts": "The blank only adds HfO₂ to HfO₂, which should shift nothing, yet its vacuum step lies 0.26 ± 0.05 V from that of the stack with no layer, for an unknown cause. So the zero of these shifts is unsure by about that much, and those from the blank were mostly more negative than the measured ones. This layer's mean shift is negative from the blank and positive from the stack with no layer, so the calculation doesn't show which way it moves a threshold.", "threshold_shift_of_all_cells_V": {"mean": -0.006, "standard_error": 0.071, "cells": 124, "mean_from_the_stack_with_no_layer": 0.261}, "r2SCAN": {"vacuum_step_hafnia_less_silica_eV": -0.302, "slab_gap_eV": 3.484, "highest_filled_state_shares": {"O": 0.95, "Si": 0.0, "Hf": 0.05, "Sc": 0.0, "In": 0.0}, "lowest_empty_state_shares": {"O": 0.57, "Si": 0.08, "Hf": 0.01, "Sc": 0.03, "In": 0.31}, "threshold_shift_V": -1.527, "largest_force_left_eV_per_angstrom": 0.117, "dopants": {"In": {"effective_coordination_number": 4.86, "oxygen_bond_angstrom": 2.1, "share_of_its_oxygens_on_Si": 0.4, "share_of_its_oxygens_on_Hf": 0.7}, "Sc": {"effective_coordination_number": 4.34, "oxygen_bond_angstrom": 2.025, "share_of_its_oxygens_on_Si": 0.32, "share_of_its_oxygens_on_Hf": 0.63}}, "Si_O_Si_bridges": 41, "oxygens_on_one_Si": 14, "O_O_bonds": 0}, "structure_from_the_learned_potentials": {"cell_angstrom": [10.5, 10.5, 29.0], "elements": "O O Si O O Si O O O O Si Si O Si O O Si Si Si O Si O O O Si Si O O O O Si Si O O O O Si O O O O O Si O Si Si O Si O O O O Si O O O O O O O O Si O Si Si Si O O Si O O O O O Hf O O O O O O Hf Hf Hf Hf O Hf Hf O O O O O O O Hf O Hf O O O O O O Hf O Hf Hf O O Hf O Hf O O O O O Hf Hf Hf O O Hf O O O Hf O O O Hf Hf O O Hf O O O O Hf Hf O O O Sc In O O In O O O O Sc Sc O O O Sc O O Sc Sc", "tags": "10011100110111100111001010010100011010000001010000110001011001111111010121122121211112211111222221211221122211222122111111112222111221221211222211111111111111111111", "positions_angstrom": [[6.712, 5.818, 13.678], [4.109, 6.675, 7.539], [1.584, 4.051, 8.062], [0.986, 8.3, 13.498], [6.951, 5.99, 11.176], [3.304, 6.259, 11.581], [2.352, 7.379, 5.786], [8.678, 5.124, 7.68], [2.206, 2.838, 12.131], [8.701, 3.444, 9.761], [1.629, 8.667, 6.507], [6.432, 8.127, 15.753], [9.193, 6.507, 12.826], [2.075, 8.445, 9.7], [3.4, 9.848, 12.669], [1.655, 8.47, 8.133], [7.398, 9.168, 8.596], [2.15, 9.53, 13.74], [7.585, 10.353, 11.582], [5.108, 7.498, 14.974], [3.836, 0.393, 6.364], [2.869, 3.189, 7.594], [2.728, 7.055, 10.3], [0.127, 3.354, 7.898], [5.148, 6.304, 13.851], [7.943, 5.652, 6.316], [7.91, 9.407, 5.496], [8.877, 9.809, 12.489], [6.96, 10.434, 7.675], [0.814, 8.909, 10.57], [5.672, 6.67, 7.959], [6.789, 10.482, 6.054], [5.194, 10.15, 5.814], [3.327, 9.443, 9.777], [2.743, 9.284, 15.188], [5.534, 3.272, 6.721], [7.848, 5.633, 12.506], [0.074, 8.82, 6.019], [6.182, 8.06, 8.655], [6.534, 6.389, 6.628], [7.602, 4.289, 5.443], [2.514, 9.981, 6.112], [3.943, 3.288, 6.365], [4.641, 0.847, 10.689], [9.007, 8.393, 6.221], [4.71, 0.29, 12.25], [3.984, 0.674, 7.97], [2.973, 6.073, 6.533], [8.116, 2.613, 7.346], [3.692, 1.853, 5.61], [8.246, 4.036, 12.314], [1.662, 3.959, 9.733], [9.042, 3.619, 8.194], [3.614, 4.779, 5.711], [7.008, 1.477, 5.41], [4.309, 5.0, 11.097], [8.846, 6.849, 5.668], [4.352, 4.948, 14.245], [6.281, 3.462, 10.74], [8.65, 8.45, 7.82], [5.913, 5.393, 8.927], [3.573, 0.504, 9.521], [7.828, 1.464, 11.434], [7.836, 3.038, 11.071], [1.536, 2.608, 10.665], [5.849, 5.001, 10.475], [6.165, 9.997, 12.273], [0.083, 1.972, 11.056], [7.038, 2.917, 6.18], [7.747, 9.677, 10.099], [1.665, 5.462, 7.284], [2.244, 1.377, 9.839], [0.542, 6.068, 23.584], [6.676, 1.025, 17.828], [9.409, 8.524, 14.268], [8.182, 7.809, 21.575], [5.462, 0.814, 21.77], [6.172, 9.65, 16.248], [8.227, 2.557, 23.529], [4.381, 7.007, 12.574], [0.537, 2.568, 23.589], [5.288, 9.85, 18.239], [8.187, 7.725, 19.514], [7.975, 4.399, 19.386], [10.388, 9.546, 17.854], [0.535, 9.571, 23.59], [6.935, 4.309, 23.156], [5.365, 6.206, 18.176], [9.584, 9.706, 15.867], [7.999, 2.117, 15.251], [1.348, 4.961, 18.106], [4.409, 8.142, 17.812], [8.183, 4.306, 21.571], [8.227, 9.554, 23.535], [5.462, 4.314, 21.766], [1.684, 7.819, 23.161], [0.212, 0.816, 21.773], [2.862, 0.926, 19.477], [2.932, 7.825, 21.574], [4.065, 2.588, 19.972], [9.208, 0.862, 17.827], [8.182, 0.806, 21.577], [5.462, 7.817, 21.768], [6.875, 6.229, 19.62], [0.596, 5.988, 13.768], [0.21, 7.818, 21.774], [4.347, 2.564, 22.056], [6.933, 7.809, 23.159], [9.373, 7.722, 17.888], [4.039, 5.952, 16.724], [1.682, 0.819, 23.164], [8.232, 6.053, 23.53], [9.598, 2.563, 22.058], [6.918, 2.634, 19.768], [5.786, 2.562, 23.584], [2.978, 9.57, 23.534], [2.803, 2.924, 14.702], [1.692, 6.032, 15.54], [2.785, 4.288, 19.407], [0.127, 2.449, 18.178], [0.246, 6.373, 17.19], [4.118, 5.788, 19.752], [4.127, 9.866, 19.93], [7.955, 0.911, 19.498], [2.933, 4.317, 21.57], [2.983, 6.069, 23.525], [2.98, 2.572, 23.532], [9.6, 6.063, 22.057], [4.067, 0.899, 17.868], [6.963, 9.462, 19.364], [1.23, 0.454, 18.319], [9.596, 9.566, 22.061], [6.931, 0.809, 23.161], [9.514, 9.559, 19.782], [5.789, 6.062, 23.58], [4.35, 6.066, 22.052], [9.365, 5.992, 19.912], [0.212, 4.314, 21.772], [0.312, 2.491, 16.109], [3.599, 3.605, 17.682], [1.687, 4.316, 23.159], [4.345, 9.566, 22.059], [5.785, 9.562, 23.587], [2.933, 0.823, 21.577], [1.557, 2.633, 19.542], [1.098, 2.357, 14.113], [5.378, 2.649, 18.239], [6.809, 7.222, 17.033], [4.831, 1.593, 13.171], [0.194, 0.009, 11.562], [1.129, 0.337, 13.498], [2.082, 5.705, 12.471], [10.476, 4.128, 14.089], [7.523, 8.312, 14.58], [3.916, 3.284, 13.067], [3.019, 4.483, 16.003], [9.857, 6.816, 15.326], [6.418, 4.438, 17.92], [9.257, 4.132, 17.633], [9.158, 3.56, 15.631], [9.39, 2.539, 19.836], [1.335, 8.028, 17.447], [7.826, 0.502, 16.214], [3.108, 7.737, 16.364]]}, "structure_after_r2SCAN": {"cell_angstrom": [10.5, 10.5, 29.0], "elements": "O O Si O O Si O O O O Si Si O Si O O Si Si Si O Si O O O Si Si O O O O Si Si O O O O Si O O O O O Si O Si Si O Si O O O O Si O O O O O O O O Si O Si Si Si O O Si O O O O O Hf O O O O O O Hf Hf Hf Hf O Hf Hf O O O O O O O Hf O Hf O O O O O O Hf O Hf Hf O O Hf O Hf O O O O O Hf Hf Hf O O Hf O O O Hf O O O Hf Hf O O Hf O O O O Hf Hf O O O Sc In O O In O O O O Sc Sc O O O Sc O O Sc Sc", "tags": "10011100110111100111001010010100011010000001010000110001011001111111010121122121211112211111222221211221122211222122111111112222111221221211222211111111111111111111", "positions_angstrom": [[6.917, 6.055, 13.545], [4.109, 6.675, 7.539], [1.584, 4.051, 8.062], [1.172, 8.51, 13.386], [7.144, 6.076, 11.044], [3.492, 6.414, 11.522], [2.352, 7.379, 5.786], [8.678, 5.124, 7.68], [2.448, 3.004, 12.04], [8.75, 3.489, 9.759], [1.629, 8.667, 6.507], [6.629, 8.505, 15.475], [9.39, 6.674, 12.668], [2.119, 8.489, 9.684], [3.564, 10.009, 12.627], [1.655, 8.47, 8.133], [7.398, 9.168, 8.596], [2.289, 9.762, 13.666], [7.706, 10.436, 11.534], [5.303, 7.793, 14.784], [3.836, 0.393, 6.364], [2.869, 3.189, 7.594], [2.828, 7.11, 10.229], [0.127, 3.354, 7.898], [5.363, 6.562, 13.711], [7.943, 5.652, 6.316], [7.91, 9.407, 5.496], [9.04, 9.927, 12.372], [6.96, 10.434, 7.675], [0.865, 8.97, 10.551], [5.672, 6.67, 7.959], [6.789, 10.482, 6.054], [5.194, 10.15, 5.814], [3.354, 9.502, 9.782], [2.811, 9.595, 15.149], [5.534, 3.272, 6.721], [8.049, 5.801, 12.392], [0.074, 8.82, 6.019], [6.182, 8.06, 8.655], [6.534, 6.389, 6.628], [7.602, 4.289, 5.443], [2.514, 9.981, 6.112], [3.943, 3.288, 6.365], [4.746, 0.926, 10.617], [9.007, 8.393, 6.221], [4.863, 0.442, 12.2], [3.984, 0.674, 7.97], [2.973, 6.073, 6.533], [8.116, 2.613, 7.346], [3.692, 1.853, 5.61], [8.404, 4.18, 12.288], [1.712, 4.045, 9.705], [9.042, 3.619, 8.194], [3.614, 4.779, 5.711], [7.008, 1.477, 5.41], [4.458, 5.111, 11.108], [8.846, 6.849, 5.668], [4.568, 5.219, 14.128], [6.382, 3.545, 10.828], [8.65, 8.45, 7.82], [5.913, 5.393, 8.927], [3.619, 0.553, 9.529], [7.95, 1.548, 11.415], [7.948, 3.127, 11.112], [1.657, 2.725, 10.669], [5.986, 5.072, 10.481], [6.29, 10.111, 12.234], [0.209, 2.153, 11.14], [7.038, 2.917, 6.18], [7.789, 9.725, 10.061], [1.665, 5.462, 7.284], [2.286, 1.429, 9.862], [0.955, 6.508, 23.228], [6.995, 1.418, 17.512], [9.603, 8.716, 14.151], [8.595, 8.249, 21.219], [5.874, 1.254, 21.414], [6.437, 10.056, 15.894], [8.639, 2.997, 23.173], [4.616, 7.223, 12.394], [0.949, 3.008, 23.233], [5.606, 10.24, 17.896], [8.443, 8.204, 19.17], [8.276, 4.836, 19.043], [10.727, 9.94, 17.568], [0.948, 10.01, 23.234], [7.347, 4.748, 22.8], [5.649, 6.621, 17.888], [9.829, 10.048, 15.586], [8.25, 2.52, 14.985], [1.555, 5.076, 17.856], [4.68, 8.535, 17.525], [8.595, 4.746, 21.215], [8.639, 9.994, 23.179], [5.874, 4.753, 21.41], [2.097, 8.259, 22.805], [0.624, 1.256, 21.417], [3.227, 1.338, 19.134], [3.345, 8.265, 21.218], [4.469, 3.005, 19.622], [9.536, 1.282, 17.514], [8.595, 1.245, 21.221], [5.874, 8.256, 21.412], [7.215, 6.633, 19.33], [0.79, 6.235, 13.66], [0.622, 8.258, 21.418], [4.759, 3.004, 21.7], [7.345, 8.249, 22.803], [9.536, 8.231, 17.521], [4.176, 6.267, 16.616], [2.095, 1.258, 22.808], [8.644, 6.493, 23.174], [10.01, 3.003, 21.702], [7.274, 3.075, 19.395], [6.198, 3.002, 23.228], [3.39, 10.01, 23.178], [3.007, 3.195, 14.553], [1.816, 6.319, 15.436], [3.138, 4.647, 19.113], [0.552, 2.919, 17.927], [0.278, 6.622, 17.175], [4.451, 6.188, 19.461], [4.496, 10.282, 19.592], [8.308, 1.356, 19.156], [3.346, 4.756, 21.214], [3.396, 6.508, 23.169], [3.393, 3.011, 23.176], [10.012, 6.502, 21.701], [4.403, 1.272, 17.509], [7.297, 9.916, 19.04], [1.566, 0.898, 18.0], [10.008, 10.005, 21.705], [7.344, 1.248, 22.805], [9.876, 9.974, 19.459], [6.202, 6.502, 23.224], [4.762, 6.505, 21.696], [9.802, 6.45, 19.382], [0.624, 4.753, 21.416], [0.542, 2.883, 15.864], [3.856, 3.871, 17.38], [2.1, 4.756, 22.803], [4.758, 10.006, 21.703], [6.197, 10.001, 23.231], [3.345, 1.262, 21.221], [1.941, 2.99, 19.364], [1.304, 2.608, 13.938], [5.715, 3.048, 17.844], [7.06, 7.678, 16.792], [5.013, 1.765, 13.075], [0.338, 0.15, 11.471], [1.287, 0.554, 13.36], [2.322, 5.877, 12.462], [10.711, 4.371, 13.813], [7.707, 8.555, 14.29], [4.151, 3.495, 12.977], [3.168, 4.796, 15.797], [9.978, 7.0, 15.212], [6.7, 4.868, 17.572], [9.515, 4.709, 17.285], [9.396, 3.973, 15.352], [9.749, 3.019, 19.48], [1.52, 8.274, 17.412], [8.15, 0.891, 15.926], [3.209, 8.018, 16.293]]}, "run_times": ["melt and quench of 2 cells with the learned potential PET-MAD, 64 runs (164 atoms): 2,433 to 5,319 s each on 4 vCPUs (AMD EPYC, Intel Xeon).", "r²SCAN relaxation, 126 runs (164 atoms): 102 to 1,076 s each on 16 vCPUs (AMD EPYC, Intel Xeon).", "HSE06 single point, 4 runs (164 atoms): 652 to 1,494 s each on 16 vCPUs (AMD EPYC, Intel Xeon)."]}